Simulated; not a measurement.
{"formula": "Ag9Au2Sb", "space_group": "P4/mmm", "property": "electric field gradients and quadrupole couplings", "method": {"name": "r²SCAN", "program": "dft", "known_error": "In our tests on 74 crystals, 83 quadrupole couplings of various elements lay typically 10% from the measured ones, and within 25% four times in five, though small ones can be far off."}, "notes": ["Spin–orbit coupling is left out, which can move the gradients at and beside Au and Sb. In our tests it moved some heavy elements' by next to nothing, and Bi's in Bi₂Se₃ by over half."], "caution": "Some of these results are doubtful; see the notes after them.", "values": {"sites": null}, "structure": {"cell": {"a": 4.169, "c": 12.413}, "sites": [["Ag", "1a", 0, 0, 0], ["Ag", "2e", 0, 0.5, 0.5], ["Ag", "2g", 0, 0, 0.338], ["Ag", "4i", 0, 0.5, 0.1762], ["Au", "2h", 0.5, 0.5, 0.3391], ["Sb", "1c", 0.5, 0.5, 0]], "relaxed_in": "r²SCAN", "starting_structure": "a calculated one from the Alexandria database"}, "ground_state": {"method": "r²SCAN", "program": "dft", "energy_above_hull_meV_per_atom": 24, "magnetic_order": "none"}, "notes_on_the_results": {"notes": ["The gradients are for atoms at rest. Vzz is the tensor's principal value of largest size, in 10²¹ V/m², and η its asymmetry. C_Q is the size of eQVzz/h, for ¹⁹⁷Au, which has spin 3/2 and Q = +547 mb (Stone, IAEA, INDC(NDS)-0833, 2021). A site's number counts its element's sites in the structure's order. None is given as a value, since a gradient at Au didn't settle.", "The gradient at Au didn't settle, since its Vzz of about +2.26 changes by 0.66 on a coarser mesh of k-points.", "Vzz at other sites: Ag1 +1.00, Ag2 +2.05, Ag3 +1.83, Ag4 −0.28, Sb +8.46. Vzz at Ag1 is unsure, since it changes much with the k-points.", "At another element's site that isn't called unsure, a coarser mesh of k-points may change the gradient by up to a quarter, or by 0.04 × 10²¹ V/m² where it is small."]}, "run_times": {"this_property": ["r²SCAN single point with electric field gradients (12 atoms, 864 k-points, 800 eV cutoff): 42 s on 16 vCPUs (AMD EPYC).", "r²SCAN single point with electric field gradients (12 atoms, 392 k-points, 800 eV cutoff): 82 s on 4 vCPUs (AMD EPYC).", "Together these used 17 vCPU-minutes."]}}